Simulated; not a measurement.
{"formula": "NaMo6Cl13", "space_group": "P-1", "property": "electronic permittivity and Born charges", "method": {"name": "HSE06 perturbation theory, with the ions held, on the structure from r²SCAN+U+rVV10 (U = 2.7 eV on Mo)", "program": "dft", "known_error": "In our tests of HSE06 on 19 crystals without moments, the electronic permittivity was typically 2% from the measured one, and at worst 35% too low."}, "notes": ["The indices and the reflectance, at normal incidence, hold well below the gap and above the vibrations, and the polarisability is by Clausius and Mossotti's relation. A single permittivity is a mean over directions, and the single index and the reflectance follow from the mean electronic permittivity. The principal indices are listed lowest first, and the birefringence is their spread.", "Tensors have x along a and y in the plane of a and b, and a Born tensor is that of the atom at its site's listed position, with a row for each direction of the field. An element's sites are numbered in the structure's order.", "The structure's stability wasn't tested in HSE06.", "The remaining notes are on the crystal's structure and ground state.", "A U works against bonds between atoms of Mo or W, and favours moments in their place. There are such bonds in this crystal, whose energy above the hull may therefore be much too high, unless the competing phases have them too.", "In our tests on five chlorides and bromides, the gap in r²SCAN with a U was up to 1.5 eV too narrow."], "caution": "The crystal's structure or ground state is in some doubt; see the notes after the results.", "values": {"electronic_permittivity": 3.89, "refractive_index": 1.97, "principal_refractive_indices": [1.933, 1.968, 2.015], "birefringence": 0.082, "reflectance_below_the_gap": 0.107, "electronic_polarisability_Å3_per_formula_unit": 55.7, "electronic_permittivity_tensor": [[3.89, -0.05, -0.05], [-0.05, 3.79, 0.11], [-0.05, 0.11, 3.99]], "born_charges_e": [{"site": "Na", "mean": 1.41, "tensor": [[1.47, -0.17, -0.14], [0.22, 1.44, -0.07], [0.18, -0.22, 1.32]]}, {"site": "Mo1", "mean": 1.56, "tensor": [[2.11, -0.23, 0.31], [-0.09, 1.19, -0.08], [0.31, -0.04, 1.37]]}, {"site": "Mo2", "mean": 1.43, "tensor": [[1.58, 0.41, -0.2], [0.41, 1.49, -0.06], [-0.16, -0.13, 1.23]]}, {"site": "Mo3", "mean": 1.46, "tensor": [[1.42, -0.1, 0.41], [-0.24, 1.19, -0.18], [0.31, -0.17, 1.75]]}, {"site": "Mo4", "mean": 1.49, "tensor": [[1.15, -0.1, -0.12], [-0.08, 2.01, 0.19], [-0.09, 0.24, 1.3]]}, {"site": "Mo5", "mean": 1.27, "tensor": [[1.2, -0.04, -0.25], [-0.27, 0.98, 0.3], [-0.24, -0.01, 1.62]]}, {"site": "Mo6", "mean": 1.29, "tensor": [[1.18, -0.19, -0.15], [-0.03, 1.19, 0.24], [-0.14, 0.51, 1.5]]}, {"site": "Cl1", "mean": -1.26, "tensor": [[-2.3, 0.29, -0.91], [0.17, -0.55, 0.04], [-0.83, 0.11, -0.93]]}, {"site": "Cl2", "mean": -1.15, "tensor": [[-1.56, -0.92, 0.53], [-0.9, -1.22, 0.44], [0.45, 0.4, -0.67]]}, {"site": "Cl3", "mean": -0.42, "tensor": [[-0.51, -0.27, -0.24], [-0.3, -0.42, -0.22], [-0.32, -0.26, -0.33]]}, {"site": "Cl4", "mean": -0.48, "tensor": [[-0.67, -0.4, 0.2], [-0.37, -0.49, 0.13], [0.15, 0.14, -0.27]]}, {"site": "Cl5", "mean": -1.21, "tensor": [[-1.26, 0.44, -0.92], [0.36, -0.78, 0.56], [-0.98, 0.55, -1.58]]}, {"site": "Cl6", "mean": -0.47, "tensor": [[-0.93, 0.23, 0.18], [0.25, -0.25, -0.05], [0.2, -0.06, -0.22]]}, {"site": "Cl7", "mean": -1.21, "tensor": [[-0.52, 0.15, 0], [0, -2.49, -0.55], [-0.04, -0.45, -0.62]]}, {"site": "Cl8", "mean": -0.51, "tensor": [[-0.2, 0.01, -0.1], [-0.01, -0.33, -0.33], [-0.12, -0.34, -0.99]]}, {"site": "Cl9", "mean": -0.46, "tensor": [[-0.72, 0.38, 0.31], [0.35, -0.33, -0.23], [0.3, -0.25, -0.32]]}, {"site": "Cl10", "mean": -1.31, "tensor": [[-0.77, 0.3, 0.97], [0.27, -0.87, -0.77], [0.92, -0.73, -2.29]]}, {"site": "Cl11", "mean": -0.47, "tensor": [[-0.19, 0.11, 0.01], [0.11, -0.98, 0.16], [0, 0.18, -0.23]]}, {"site": "Cl12", "mean": -0.49, "tensor": [[-0.21, 0.13, -0.15], [0.2, -0.63, 0.47], [-0.16, 0.41, -0.62]]}, {"site": "Cl13", "mean": -0.49, "tensor": [[-0.27, -0.02, 0.25], [-0.04, -0.17, 0.02], [0.27, 0.12, -1.02]]}]}, "structure": {"cell": {"a": 8.853, "b": 8.976, "c": 13.871, "alpha": 96.46, "beta": 101.19, "gamma": 115.51}, "sites": [["Na", "2i", -0.007, 0.2386, 0.2761], ["Mo", "2i", 0.2935, 0.9913, 0.4361], ["Mo", "2i", 0.3081, 0.3789, 0.043], ["Mo", "2i", 0.3642, 0.5443, 0.9008], ["Mo", "2i", 0.3961, 0.7677, 0.4745], ["Mo", "2i", 0.4429, 0.0072, 0.6202], ["Mo", "2i", 0.4543, 0.3065, 0.913], ["Cl", "2i", 0.024, -0.0128, 0.3573], ["Cl", "2i", 0.0517, 0.2119, 0.0955], ["Cl", "2i", 0.1428, 0.2416, 0.8664], ["Cl", "2i", 0.1465, 0.7722, 0.5296], ["Cl", "2i", 0.1817, 0.5816, 0.7611], ["Cl", "2i", 0.2311, 0.616, 0.0306], ["Cl", "2i", 0.2614, 0.4626, 0.4348], ["Cl", "2i", 0.2561, 0.7631, 0.2978], ["Cl", "2i", 0.3444, 0.2158, 0.5759], ["Cl", "2i", 0.3765, 0.0316, 0.7916], ["Cl", "2i", 0.4036, 0.1542, 0.0525], ["Cl", "2i", 0.4576, 0.2072, 0.3465], ["Cl", "2i", 0.484, 0.5244, 0.218]], "relaxed_in": "r²SCAN+U+rVV10 (U = 2.7 eV on Mo)", "starting_structure": "a calculated one from the Materials Project"}, "ground_state": {"method": "r²SCAN+U+rVV10", "program": "dft", "energy_above_hull_meV_per_atom": 287, "magnetic_order": "none"}, "notes_on_the_results": {"notes": ["The remaining notes are on the crystal's structure and ground state.", "The lowest calculated mixture of competing phases rests on the fitted energy of Mo, with which that metal's compounds are usually off by 0.1 eV for each of its atoms, and seldom by over 0.3. Alloys and other metal-rich compounds of Mo are left out in r²SCAN+U+rVV10, and one of them might lower the mixture."]}, "run_times": {"this_property": ["HSE06 single point (40 atoms, 4 k-points): 50 s on 16 vCPUs (Intel Xeon).", "HSE06 DFPT permittivity and Born charges with their ground state (40 atoms, 4 k-points, further k-points of its own for the field's response): 7.2 min on 32 vCPUs (Intel Xeon).", "Together these used 4.1 vCPU-hours."]}}